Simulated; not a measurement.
{"formula": "YbMgCd2", "space_group": "Fm-3m", "property": "relaxed structure and formation energy", "method": {"name": "r²SCAN", "program": "dft", "known_error": "On alloys and other crystals with few anions or none in our tests, it missed measured formation enthalpies by 0.05 eV per atom and volumes by 1.5% on average. Its competing phases and elements may have used any of our builds. Put on one zero, their energies agreed within 0.13 meV per atom in nine of ten, but about one magnetic run in fifty ended in another state."}, "notes": ["A learned potential took the relaxation's first steps, and DFT finished it. No distortion of lower symmetry was looked for, except any that an order of spins or orbitals brings, so the crystal may be unstable against one.", "The hull is built from a list of measured and predicted phases of these elements, in the same method. Most of those were relaxed by a learned potential and then loosely by DFT, which in a few left the potential's cell as it was.", "The states at the Fermi level are averaged over about 0.1 eV.", "The formation energy is relative to fcc Yb, hcp Mg and hcp Cd.", "Our list of phases has no other structure of this formula, so none was compared.", "The relaxed crystal is itself among the listed phases, one from the Materials Project.", "r²SCAN binds trivalent Yb too weakly, by about 0.6 eV for each Yb atom beyond its usual error, and divalent YbCl₂ by 0.4, in our tests against measurement. It also puts Yb's filled 4f levels too high, which narrows the gap of a compound of divalent Yb or closes it."], "values": {"formation_energy_eV_per_atom": -0.31, "energy_above_hull_meV_per_atom": 0, "cohesive_energy_eV_per_atom": 1.78, "band_gap_eV": 0.0, "states_at_fermi_level_per_eV_per_atom": 0.76, "unenhanced_sommerfeld_coefficient_mJ_per_K2_per_mol_of_atoms": 1.79, "density_g_per_cm3": 7.57, "volume_Å3_per_atom": 23.14, "magnetic_order": "none", "list_of_orders": [{"order": "parallel spins (0.2 μB on Yb)", "energy_meV_per_magnetic_atom": -1.3}, {"order": "no moments", "energy_meV_per_magnetic_atom": 0}], "formation_energy_with_spin_orbit_eV_per_atom": -0.317, "band_gap_with_spin_orbit_eV": 0.0, "states_at_fermi_level_with_spin_orbit_per_eV_per_atom": null, "dimensions_of_bonding": 3, "is_polar": false, "nearest_neighbours_Å": {"Mg–Cd": 3.11, "Yb–Cd": 3.11}, "neighbours": {"Yb": "8 Cd at 3.11 Å and 6 Mg at 3.59 Å", "Mg": "8 Cd at 3.11 Å and 6 Yb at 3.59 Å", "Cd": "4 Mg at 3.11 Å, 4 Yb at 3.11 Å and 6 Cd at 3.59 Å"}, "lowest_mixture_of_other_formulas": [{"formula": "YbMg2Cd4", "space_group": "I4/mmm", "share_of_atoms": 0.583, "formation_energy_eV_per_atom": -0.242, "structure_is_by_analogy": true}, {"formula": "YbMgCd", "space_group": "Amm2", "share_of_atoms": 0.25, "formation_energy_eV_per_atom": -0.273, "structure_is_by_analogy": true}, {"formula": "YbCd", "space_group": "Pm-3m", "share_of_atoms": 0.167, "formation_energy_eV_per_atom": -0.409, "structure_is_from": "the Materials Project"}], "energy_above_that_mixture_meV_per_atom": -33}, "structure": {"cell": {"a": 7.181}, "sites": [["Yb", "4a", 0, 0, 0], ["Mg", "4b", 0.5, 0.5, 0.5], ["Cd", "8c", 0.25, 0.25, 0.25]], "relaxed_in": "r²SCAN", "before_relaxation": {"source": "a calculated one from the Alexandria database", "space_group": "Fm-3m", "cell": {"a": 7.252}, "sites": [["Yb", "4a", 0, 0, 0], ["Mg", "4b", 0.5, 0.5, 0.5], ["Cd", "8c", 0.25, 0.25, 0.25]]}}, "notes_on_the_results": {"notes": ["The values with spin–orbit coupling rest on a further run, with no atom moved. All the others leave it out. The states vary steeply with energy near the Fermi level, so their average can be far from the density at that level itself.", "This is the lowest state found from five collinear starts. The list's distances and energies, per Yb, are from rougher runs with fewer k-points, on the structure relaxed from parallel spins. With the two compared states relaxed and with the full k-points, the lowest of them loses its moments."]}, "run_times": {"relaxation_and_ground_state": ["The learned potential PET-MAD, first guess at the structure, which DFT may not use (4 atoms): 17 s on 4 vCPUs (AMD EPYC).", "r²SCAN single point, 6 runs: from 2 s (4 atoms, 7×7×7 k-mesh, light settings) to 6 s (8 atoms, 256 k-points, spin-polarised, light settings) on 4 vCPUs (AMD EPYC), summing to 23 s.", "r²SCAN relaxation, 2 runs (4 atoms): 4 s (7×7×7 k-mesh, 5 steps) and 8 s (13×13×13 k-mesh, 4 steps) on 4 vCPUs (AMD EPYC).", "r²SCAN relaxation, 3 runs (4 atoms, 13×13×13 k-mesh, spin-polarised, 4 steps): 7 s each on 16 vCPUs (AMD EPYC), summing to 21 s.", "r²SCAN single point, 3 runs (4 atoms, 7×7×7 k-mesh, spin-polarised, light settings): 4 to 5 s each on 4 vCPUs (AMD EPYC), summing to 13 s.", "r²SCAN single point with band energies (4 atoms, 8×8×8 k-mesh, bands at 96 k-points): 5 s on 4 vCPUs (AMD EPYC).", "r²SCAN single point with density of states (4 atoms, 12×12×12 k-mesh): 6 s on 4 vCPUs (AMD EPYC).", "r²SCAN+SOC single point with density of states (4 atoms, 12×12×12 k-mesh): 6 s on 16 vCPUs (AMD EPYC).", "Together these used 12 vCPU-minutes."]}}